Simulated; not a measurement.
{"material": "amorphous SiO₂/largely crystalline HfO₂ with an oxide layer of Gd", "family": "dipole layers between amorphous silica and largely crystalline hafnia", "design": {"dopant": "Gd", "codopant": null, "share": 50}, "added_cations_1e14_per_cm2": {"Gd": 7.26}, "method": "Learned potentials made this structure. NEP89 quenched the two films, and PET-MAD relaxed them, and then, with every mass set to 25 u, melted the middle of the stack at 5000 K, held it at 3200 K for 4.5 ps, cooled it to 1400 K in 9 ps and then to 100 K, and relaxed it. r²SCAN in VASP at 420 eV (PAW, Γ point, dipole correction) then relaxed it for up to 12 steps, towards 0.12 eV/Å. Atoms tagged 0 stayed where the potentials put them, and those tagged 2 moved as one body. A threshold shift is the vacuum step of a blank, which is the same stack with a layer of HfO₂, less this stack's. The learned potential is poor for open 4f shells, so it melted Y in place of Gd, and only the DFT relaxation tells the two apart. There Gd is trivalent, with its 4f electrons held in the core, so their levels are left out of the gap. Our DFT code has no PAW file of Eu, Gd or Yb with 4f in the core, so VASP calculated these cells. The undoped ones are our DFT code's.", "check_against_measurements": "This method missed its check: for six elements, differences between mean shifts were 0.32 V off, where 0.25 was allowed and predicting no change gives 0.44. That supports a large change's direction, and not its size. The other quantities are unchecked. Measured with Gd alone, in other stacks: about −0.35 V from a cap of unknown dose, though +0.11 V without the gate's silicon overlayer (Caraveo-Frescas et al., Applied Physics Letters, 2012).", "limits": "There is no silicon channel, gate metal or fixed charge, and the layer was put at the interface by hand. The potentials have no explicit long-range electrostatics. PET-MAD's energies favour large dipoles more than r²SCAN's do, so it probably exaggerates differences between layers. The slab's free faces can set its gap. The melt's height is fixed by an assumed volume for each oxide, which the added thickness mostly repeats.", "note": "This is one small glass. Its step scatters from glass to glass by 0.6 to 1.2 V, depending on the layer, so only the mean of many is a prediction. A state's shares are of its weight inside VASP's PAW spheres, and another division would give other shares.", "zero_of_the_shifts": "The blank only adds HfO₂ to HfO₂, which should shift nothing, yet its vacuum step lies 0.26 ± 0.05 V from that of the stack with no layer, for an unknown cause. So the zero of these shifts is unsure by about that much, and those from the blank were mostly more negative than the measured ones.", "threshold_shift_of_all_cells_V": {"mean": -0.396, "standard_error": 0.07, "cells": 127, "mean_from_the_stack_with_no_layer": -0.132}, "r2SCAN": {"vacuum_step_hafnia_less_silica_eV": 0.204, "slab_gap_eV": 3.501, "highest_filled_state_shares": {"O": 0.9, "Si": 0.0, "Hf": 0.09, "Gd": 0.01}, "lowest_empty_state_shares": {"O": 0.59, "Si": 0.29, "Hf": 0.0, "Gd": 0.11}, "threshold_shift_V": -1.881, "largest_force_left_eV_per_angstrom": 0.255, "dopants": {"Gd": {"effective_coordination_number": 4.89, "oxygen_bond_angstrom": 2.27, "share_of_its_oxygens_on_Si": 0.55, "share_of_its_oxygens_on_Hf": 0.55}}, "Si_O_Si_bridges": 39, "oxygens_on_one_Si": 17, "O_O_bonds": 0}, "structure_from_the_learned_potentials": {"cell_angstrom": [10.5, 10.5, 29.0], "elements": "O O O O Si O O Si Si Si O O Si O O O O Si Si O O O O O Si Si O Si O O O O O Si Si Si O Si Si Si Si O O O O O O Si O O O O O O O O O O Si Si Si O O Si O O Si O O O Si O O O Hf O O Hf O O O Hf O O Hf O Hf Hf O O O O Hf Hf Hf O O O Hf Hf O O O O O O O Hf Hf Hf Hf O O Hf Hf O O O O Hf O O Hf Hf O Hf O Hf O O O Hf O O O O O O Hf O O O O O Gd O Gd O O O Gd O O O O Gd Gd O O O O Gd Gd Gd", "tags": "01001011111001110110111010011010100000000111001001101010000100000110111021211212122221222112111221122222221111111222111112112112121212122222121111111111111111111111", "positions_angstrom": [[6.782, 2.084, 7.352], [1.428, 8.102, 12.365], [2.41, 1.189, 8.15], [6.141, 0.869, 5.113], [9.239, 5.148, 13.547], [6.708, 7.78, 6.381], [10.114, 6.276, 12.742], [1.874, 1.277, 12.3], [9.911, 4.635, 9.441], [5.275, 10.393, 10.584], [3.827, 4.906, 12.767], [4.824, 8.987, 5.234], [7.979, 6.825, 6.799], [3.066, 2.45, 12.232], [4.888, 6.23, 9.515], [8.366, 4.249, 12.448], [10.348, 5.186, 8.034], [2.447, 0.379, 9.572], [8.557, 7.182, 9.739], [9.706, 1.882, 7.755], [1.476, 0.878, 10.76], [9.74, 7.835, 10.634], [8.701, 5.541, 9.896], [5.014, 4.557, 7.55], [8.98, 9.987, 14.206], [10.426, 5.354, 6.419], [1.465, 5.712, 5.967], [4.009, 4.997, 14.463], [2.163, 9.337, 9.162], [2.702, 5.34, 8.245], [10.457, 3.528, 10.331], [10.083, 3.88, 5.862], [0.518, 1.807, 12.914], [9.359, 0.531, 8.589], [7.016, 2.098, 5.74], [4.957, 0.007, 5.841], [5.346, 5.989, 5.291], [6.513, 0.741, 8.209], [1.21, 9.049, 7.873], [5.143, 7.518, 5.901], [9.977, 2.309, 6.208], [7.124, 7.307, 10.494], [2.722, 0.163, 13.19], [0.728, 6.939, 18.08], [9.336, 6.486, 5.924], [7.905, 10.429, 8.228], [3.843, 0.557, 10.308], [2.366, 6.455, 7.118], [0.948, 1.643, 5.874], [7.783, 9.322, 15.125], [6.199, 0.952, 9.765], [7.331, 5.355, 6.988], [3.012, 6.246, 14.767], [8.602, 1.874, 5.4], [3.94, 3.914, 10.146], [1.222, 7.476, 7.663], [6.362, 3.542, 5.339], [3.753, 7.246, 6.764], [2.174, 0.802, 6.554], [5.489, 7.417, 10.453], [5.979, 4.816, 6.269], [10.334, 9.829, 8.148], [5.356, 10.391, 7.438], [4.13, 4.898, 8.866], [1.809, 9.721, 6.525], [5.18, 8.899, 9.919], [4.064, 3.622, 11.754], [3.577, 0.885, 5.733], [9.276, 0.905, 10.129], [5.551, 3.183, 12.233], [10.351, 7.814, 12.228], [8.545, 7.534, 8.119], [7.545, 5.619, 22.061], [7.29, 5.522, 18.336], [2.293, 6.738, 22.358], [6.348, 7.839, 17.132], [7.361, 4.061, 16.028], [9.295, 1.486, 22.359], [7.301, 2.689, 18.819], [7.543, 8.145, 21.869], [3.789, 6.637, 17.91], [4.043, 4.154, 23.458], [4.035, 2.897, 21.874], [5.794, 8.11, 23.82], [2.293, 1.489, 22.359], [8.582, 9.252, 18.576], [5.796, 6.736, 22.352], [4.043, 9.403, 23.455], [2.296, 5.304, 23.887], [3.654, 9.351, 19.182], [8.535, 1.287, 16.968], [0.54, 8.144, 21.871], [7.587, 7.458, 18.907], [2.247, 6.552, 16.747], [2.517, 2.829, 16.718], [5.797, 5.302, 23.881], [0.542, 2.895, 21.876], [5.888, 1.029, 15.284], [4.021, 3.531, 19.956], [5.795, 1.487, 22.357], [9.294, 2.859, 23.829], [2.291, 8.111, 23.827], [5.794, 0.051, 23.884], [2.295, 0.053, 23.885], [4.043, 0.372, 22.065], [7.543, 2.894, 21.873], [4.356, 9.232, 14.933], [7.211, 5.983, 16.152], [4.013, 7.55, 19.644], [7.601, 4.267, 19.868], [4.124, 0.685, 18.894], [2.496, 1.64, 20.069], [8.613, 0.98, 13.683], [0.544, 9.4, 23.456], [7.544, 9.399, 23.454], [9.295, 0.049, 23.886], [3.973, 3.55, 15.177], [3.252, 0.764, 17.053], [5.95, 7.284, 20.093], [8.071, 0.76, 18.732], [5.64, 4.546, 20.234], [7.545, 0.37, 22.067], [0.544, 5.833, 19.695], [6.02, 9.605, 16.08], [9.293, 8.108, 23.824], [0.622, 2.578, 19.626], [2.286, 6.759, 20.315], [7.546, 4.153, 23.454], [4.236, 2.894, 18.046], [9.293, 5.302, 23.883], [0.767, 2.292, 17.697], [0.545, 4.151, 23.46], [2.003, 4.22, 19.703], [5.793, 2.862, 23.825], [5.626, 10.35, 12.127], [0.545, 0.368, 22.066], [0.546, 5.617, 22.067], [2.293, 2.861, 23.831], [9.296, 6.736, 22.354], [4.035, 8.147, 21.871], [1.544, 8.299, 15.959], [4.043, 5.621, 22.066], [9.469, 1.385, 20.089], [9.161, 6.666, 20.136], [2.208, 10.29, 15.418], [9.99, 4.152, 14.518], [3.362, 7.977, 13.3], [5.291, 1.667, 20.21], [6.035, 0.241, 17.896], [10.256, 10.208, 15.26], [9.975, 2.156, 15.398], [9.443, 8.91, 13.048], [1.829, 4.66, 16.715], [1.648, 1.889, 15.245], [9.794, 4.17, 19.653], [10.009, 8.582, 16.914], [6.225, 2.53, 16.823], [5.052, 7.18, 11.994], [5.494, 5.673, 14.66], [8.777, 6.951, 16.873], [8.01, 6.062, 14.201], [9.239, 2.157, 11.81], [4.841, 1.255, 13.481], [6.463, 5.346, 12.73]]}, "structure_after_r2SCAN": {"cell_angstrom": [10.5, 10.5, 29.0], "elements": "O O O O Si O O Si Si Si O O Si O O O O Si Si O O O O O Si Si O Si O O O O O Si Si Si O Si Si Si Si O O O O O O Si O O O O O O O O O O Si Si Si O O Si O O Si O O O Si O O O Hf O O Hf O O O Hf O O Hf O Hf Hf O O O O Hf Hf Hf O O O Hf Hf O O O O O O O Hf Hf Hf Hf O O Hf Hf O O O O Hf O O Hf Hf O Hf O Hf O O O Hf O O O O O O Hf O O O O O Gd O Gd O O O Gd O O O O Gd Gd O O O O Gd Gd Gd", "tags": "01001011111001110110111010011010100000000111001001101010000100000110111021211212122221222112111221122222221111111222111112112112121212122222121111111111111111111111", "positions_angstrom": [[6.782, 2.084, 7.352], [1.14, 8.286, 12.38], [2.41, 1.189, 8.15], [6.141, 0.869, 5.113], [8.934, 5.246, 13.34], [6.708, 7.78, 6.381], [9.818, 6.452, 12.685], [1.627, 1.256, 12.12], [9.917, 4.68, 9.462], [5.256, 10.365, 10.545], [3.583, 4.927, 12.683], [4.824, 8.987, 5.234], [7.979, 6.825, 6.799], [2.725, 2.509, 12.122], [4.872, 6.231, 9.474], [8.06, 4.431, 12.178], [10.348, 5.186, 8.034], [2.458, 0.353, 9.538], [8.492, 7.242, 9.738], [9.706, 1.882, 7.755], [1.37, 0.855, 10.573], [9.585, 8.032, 10.605], [8.749, 5.633, 9.901], [5.014, 4.557, 7.55], [8.556, 10.13, 14.126], [10.426, 5.354, 6.419], [1.465, 5.712, 5.967], [3.655, 5.063, 14.385], [2.22, 9.307, 9.124], [2.702, 5.34, 8.245], [10.439, 3.569, 10.364], [10.083, 3.88, 5.862], [0.213, 1.535, 12.732], [9.359, 0.531, 8.589], [7.016, 2.098, 5.74], [4.957, 0.007, 5.841], [5.346, 5.989, 5.291], [6.513, 0.741, 8.209], [1.21, 9.049, 7.873], [5.143, 7.518, 5.901], [9.977, 2.309, 6.208], [7.038, 7.303, 10.455], [2.512, 0.176, 13.008], [0.192, 7.032, 17.854], [9.336, 6.486, 5.924], [7.905, 10.429, 8.228], [3.807, 0.548, 10.364], [2.366, 6.455, 7.118], [0.948, 1.643, 5.874], [7.4, 9.378, 15.024], [6.154, 0.97, 9.752], [7.331, 5.355, 6.988], [2.701, 6.357, 14.614], [8.602, 1.874, 5.4], [3.881, 3.907, 10.112], [1.222, 7.476, 7.663], [6.362, 3.542, 5.339], [3.753, 7.246, 6.764], [2.174, 0.802, 6.554], [5.419, 7.459, 10.383], [5.979, 4.816, 6.269], [10.334, 9.829, 8.148], [5.356, 10.391, 7.438], [4.13, 4.898, 8.866], [1.809, 9.721, 6.525], [5.159, 8.925, 9.777], [3.818, 3.603, 11.722], [3.577, 0.885, 5.733], [9.192, 0.963, 10.107], [5.276, 3.129, 12.244], [10.075, 7.998, 12.218], [8.545, 7.534, 8.119], [6.898, 5.7, 21.766], [6.661, 5.541, 18.091], [1.646, 6.819, 22.062], [5.876, 7.876, 16.916], [7.221, 3.99, 15.878], [8.648, 1.568, 22.063], [6.695, 2.766, 18.641], [6.896, 8.226, 21.573], [3.192, 6.714, 17.679], [3.396, 4.236, 23.162], [3.388, 2.979, 21.579], [5.147, 8.192, 23.525], [1.646, 1.571, 22.064], [7.89, 9.318, 18.483], [5.149, 6.818, 22.057], [3.396, 9.485, 23.16], [1.649, 5.385, 23.592], [2.95, 9.448, 18.92], [7.856, 1.204, 16.91], [-0.106, 8.226, 21.576], [6.957, 7.521, 18.712], [1.675, 6.666, 16.493], [1.924, 2.963, 16.505], [5.15, 5.384, 23.586], [-0.105, 2.977, 21.581], [5.548, 1.097, 15.2], [3.37, 3.658, 19.71], [5.148, 1.568, 22.062], [8.648, 2.941, 23.534], [1.644, 8.193, 23.532], [5.147, 0.132, 23.589], [1.648, 0.134, 23.59], [3.396, 0.454, 21.77], [6.896, 2.976, 21.578], [4.058, 9.363, 14.775], [6.864, 5.938, 16.038], [3.348, 7.661, 19.394], [6.967, 4.338, 19.684], [3.468, 0.775, 18.657], [1.845, 1.736, 19.806], [8.136, 1.102, 13.584], [-0.103, 9.481, 23.161], [6.898, 9.481, 23.159], [8.648, 0.131, 23.59], [3.544, 3.639, 15.129], [2.616, 0.89, 16.822], [5.279, 7.346, 19.827], [7.322, 0.794, 18.668], [5.012, 4.623, 19.979], [6.898, 0.451, 21.772], [-0.08, 5.908, 19.436], [5.631, 9.668, 15.983], [8.646, 8.19, 23.528], [-0.037, 2.672, 19.395], [1.651, 6.833, 20.043], [6.899, 4.234, 23.158], [3.619, 2.976, 17.849], [8.646, 5.384, 23.588], [0.12, 2.455, 17.46], [-0.102, 4.233, 23.165], [1.349, 4.304, 19.426], [5.146, 2.944, 23.53], [5.591, 10.223, 12.081], [-0.102, 0.45, 21.771], [-0.101, 5.698, 21.772], [1.646, 2.943, 23.535], [8.649, 6.817, 22.059], [3.388, 8.228, 21.576], [0.995, 8.405, 15.734], [3.396, 5.702, 21.771], [8.829, 1.481, 19.868], [8.534, 6.72, 19.877], [1.582, 10.46, 15.13], [9.674, 4.122, 14.161], [3.142, 8.104, 13.175], [4.686, 1.726, 19.962], [5.373, 0.272, 17.759], [9.763, 10.414, 15.219], [9.291, 2.385, 15.509], [9.116, 9.072, 12.997], [1.23, 4.786, 16.408], [1.044, 2.086, 15.049], [9.152, 4.253, 19.388], [9.465, 8.747, 16.851], [5.668, 2.693, 16.65], [4.866, 7.244, 11.884], [5.179, 5.626, 14.641], [8.287, 7.024, 16.804], [7.696, 6.067, 14.095], [8.969, 2.254, 11.792], [4.604, 1.142, 13.351], [6.136, 5.374, 12.634]]}, "run_times": ["melt and quench of 2 cells with the learned potential PET-MAD, 64 runs (164 atoms): 2,354 to 4,982 s each on 4 vCPUs (AMD EPYC, Intel Xeon).", "r²SCAN relaxation in VASP, 128 runs (164 atoms): 1,077 to 14,718 s each on 16 vCPUs (AMD EPYC, Intel Xeon).", "HSE06 single point in VASP, 4 runs (164 atoms): 1,086 to 1,858 s each on 16 vCPUs (AMD EPYC)."]}